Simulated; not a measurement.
{"formula": "InGa3N4", "space_group": "Cm", "property": "point defect", "of": {"defect": "Si on Ga's site", "site": ["Ga", "2a", 0.4981, 0, 0.5038]}, "method": {"name": "r²SCAN supercell at one k-point, searched from several starting structures in PBEsol, corrected for its size, and set against HSE06's band edges", "program": "VASP 6.6.1, with our DFT code for the band edges and the permittivity, and pydefect 0.10.1 for the correction", "known_error": "Twenty donors' levels were 0.15 eV from measured ones on average, but the seven deeper than 0.1 eV were 0.4 off and the worst 1.4; formation energies were 0.5 eV off for Schottky and Frenkel pairs, nearly all in halides, and a like calculation of neutral oxygen vacancies was 0.8 eV off."}, "notes": ["A DX centre isn't ruled out, since the search has missed that deep state of charge −1 in other such donors. Only the nearest neighbours are listed, so longer bonds may be left out.", "The remaining notes are on the crystal's structure and ground state.", "The gap in r²SCAN is typically 20 to 30% too narrow, by our tests."], "caution": "Some of these results are doubtful; see the notes after them.", "structure": {"cell": {"a": 12.063, "b": 3.266, "c": 5.681, "beta": 117.8}, "sites": [["In", "2a", 0, 0, 0], ["Ga", "2a", 0.2459, 0, 0.5812], ["Ga", "2a", 0.4981, 0, 0.5038], ["Ga", "2a", 0.7542, 0, 0.0913], ["N", "2a", 0.1994, 0, 0.1997], ["N", "2a", 0.4265, 0, 0.7427], ["N", "2a", 0.6864, 0, 0.6925], ["N", "2a", 0.9374, 0, 0.2919]], "relaxed_in": "r²SCAN", "starting_structure": "an ordered model of a disordered alloy, made by putting other elements into a structure from the Materials Project or the Crystallography Open Database and relaxing it with the learned potential PET-OMat"}, "values": {"host_band_gap_eV": 2.18, "stable_charges": [1, 0], "transition_levels": [{"charges": "+1/0", "above_valence_band_eV": 2.16, "below_conduction_band_eV": 0.02, "kind": "shallow donor"}], "formation_energy_with_fermi_level_at_valence_band_top_eV": {"+1": -1.56, "0": 0.6}, "formation_energy_with_fermi_level_in_mid_gap_eV": -0.47, "growth_for_these_energies": {"chemical_potentials_from_elements_at_0_K_eV": {"Si": -2.73, "Ga": -1.11}, "in_equilibrium_with": ["the phases into which the crystal would decompose, in its place", "elemental In", "solid GaN from the Materials Project", "solid Si₃N₄ from the Materials Project"]}}, "ground_state": {"method": "r²SCAN", "program": "our DFT code", "energy_above_hull_meV_per_atom": 55, "magnetic_order": "none"}, "notes_on_the_results": {"notes": ["Charges from +1 to −1 were calculated, in a supercell of 72 atoms whose images lie 9.8 Å apart. There, at one mean-value k-point, away from Γ, VASP relaxed ten defect structures with PBEsol, and then, with r²SCAN, the best at each charge that the defect held. A relaxation stops, often at its first step in the second functional, once it is predicted to gain under 4 meV more in the first or 8 meV in the second, and that gain is counted. One that runs out of steps may have up to 50 meV left. The size correction (after Kumagai and Oba) uses a static permittivity of 10.6 to 11.5 by axis. Of three sites it is on the one that is lowest at a charge of +1, by 0.27 and 0.31 eV in PBEsol. Its other charges were started only there, and on another site its levels may differ.", "Aligned by the mean electrostatic potential, HSE06's valence-band top lies 0.54 eV below r²SCAN's, and its conduction-band bottom 0.25 eV above r²SCAN's, whose gap is 1.39 eV with the supercell's settings. Unless it is said below, a deep level stays put while those edges move, so its depth changes by that edge's shift.", "The level (+1/0) is shallow: no deeper state of its electron was found by a search that began in PBEsol, and a hydrogen-like model with a calculated band mass of 0.15 free-electron masses binds it by roughly 0.018 eV.", "At a charge of +1, it has 4 N at 1.74 to 1.83 Å, where Ga had 4 N at 1.92 to 2.01 Å.", "By these energies the crystal can't form from N₂ at 1000 K and 1 bar (−1.03 eV for N), so, of the growths that its competing phases allow, the one that needs the least of that gas is taken, whether or not it is the best. These energies put the crystal 55 meV per atom above its competing phases of other formulas, so it is taken as level with them, which narrows the chemical potentials' range or fixes them.", "With the Fermi level less than 1.56 eV above the valence-band top its energy is below zero, so it would form until it had pushed the Fermi level back. No growth is in equilibrium with so unstable a crystal. Its own atoms' chemical potentials are on average 0.06 eV higher than those that are used, and one element's may be several times that, which would shift the formation energies, but not the levels."]}, "run_times": {"this_property": ["Our DFT code, r²SCAN single point (8 atoms, 96 k-points): 4 s on 4 vCPUs (AMD EPYC).", "Our DFT code, HSE06 single point with band energies (8 atoms, 225 k-points, bands at 1 k-point): 77 s on 16 vCPUs (AMD EPYC).", "Our DFT code, r²SCAN single point with band energies (8 atoms, 225 k-points, bands at 4 k-points): 9 s on 4 vCPUs (AMD EPYC).", "Our DFT code, r²SCAN DFPT Γ-point phonons, permittivity and Born charges with their ground state (8 atoms, 240 k-points, 1,080-point k-mesh for the density and further k-points of its own for the field's response): 61 s on 16 vCPUs (AMD EPYC).", "pydefect, finite-size charge corrections, 9 runs: 2 to 3 s each on 4 vCPUs (AMD EPYC), summing to 20 s.", "Its runs, timed or not, include those on the perfect crystal, and any on an element, but not those behind its hull of competing phases."]}}